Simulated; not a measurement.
{"formula": "CsSb2F7", "space_group": "C2/c", "property": "lattice thermal conductivity", "of": {"temperature_K": 300}, "method": {"name": "the phonons' Boltzmann equation with three-phonon, four-phonon and isotope scattering, and wave-like tunnelling between branches, on forces from r²SCAN", "program": "The DFT code, phono3py 4.13 and FourPhonon 1.3, with our own scripts for the force constants", "known_error": "In our tests near 300 K, some in PBEsol, crystals that were too anharmonic for this method or had imaginary modes came out at 0.3 to 4 times the measured value."}, "notes": ["An element's sites are numbered in the order in which the structure lists them.", "Wavevectors q are in the reciprocal axes of the conventional cell.", "The values leave out spin–orbit coupling.", "The remaining notes are on the crystal's structure and ground state.", "The gap of a halide in r²SCAN is typically 25 to 35% too narrow, by our tests."], "caution": "Some of these results are doubtful; see the notes after them.", "structure": {"cell": {"a": 19.306, "b": 6.877, "c": 5.516, "beta": 90.44}, "sites": [["Cs", "4c", 0.25, 0.25, 0], ["Sb", "8f", 0.0814, 0.2324, 0.5332], ["F", "4e", 0, 0.9203, 0.25], ["F", "8f", 0.0814, 0.3799, 0.8369], ["F", "8f", 0.1316, 0.0198, 0.6961], ["F", "8f", 0.1777, 0.3317, 0.4955]], "relaxed_in": "r²SCAN", "starting_structure": "a measured one from the Crystallography Open Database"}, "values": {"conductivity_W_per_m_K": null}, "ground_state": {"method": "r²SCAN", "program": "dft", "energy_above_hull_meV_per_atom": 0, "magnetic_order": "none"}, "notes_on_the_results": {"notes": ["The conductivity isn't settled, since at 300 K the calculated widths of its phonons are on average 8.1% of their frequencies, and we trust this perturbation theory only up to 8%. The fitted force constants give no imaginary phonon.", "The solution itself came to 0.56 W/(m K), as a mean over directions. That and the figures below may be far off, and count as no values. In our tests, crystals that were too anharmonic mostly came out at 0.4 to 0.9 times their measured conductivities, but CuI at 4 times. The force constants were fitted to the forces in 70 randomly displaced supercells, with Born charges found by perturbation theory with r²SCAN.", "By direction, the solution came to 0.67 W/(m K) along a, 0.49 along b and 0.53 along c, and its principal values are 0.49, 0.50 and 0.70. The lowest lies along b.", "The heat capacity is 1.99 MJ/(m³ K). In displacements as large as classical thermal motion's, the cubic forces are 20% of the harmonic ones. The strongest bonds set that figure, which says little of a loosely held atom. Over all the modes, most of which carry little heat, the phonons' widths are on average 8.1% of their frequencies. Four-phonon collisions make 20% of the scattering of those that carry the heat.", "Half of the heat is carried by phonons below 31 cm⁻¹, and nine tenths below 275, in a spectrum that reaches 570 and whose widest gap runs from 362 to 449. Half is carried by free paths of over 2.7 nm, in modes that hold 1.6% of the heat capacity. Half is carried by phonons that are faster than 1.3 km/s, and half by those that live longer than 2.3 ps. These medians follow whichever modes still carry the heat, so more scattering can raise them.", "By frequency, in steps of 50 cm⁻¹ from zero, the shares of the heat are 68, 11, 3, 3, 2, 3, 1, 0, 0 and 5%, with 4% above 500. By branch, counted from the lowest at each wavevector, the first 6 carry 17, 21, 21, 4, 3 and 2%, and the other 54 together 32%.", "These are the 8 modes with the largest shares of the heat on this mesh of 378 wavevectors, each with its number of equivalent wavevectors, its frequency, speed and lifetime, and their joint share: branch 3 at q = (1/3, 0, 0), ×2, 17 cm⁻¹, 2.9 km/s, 13 ps, 3.5%; branch 3 at q = (0, 0, 1/9), ×2, 15 cm⁻¹, 2.3 km/s, 11 ps, 2.3%; branch 2 at q = (1/3, 0, 0), ×2, 10 cm⁻¹, 1.7 km/s, 24 ps, 2.2%; branch 3 at q = (0, 1/7, 0), ×2, 18 cm⁻¹, 2.6 km/s, 7.2 ps, 2.0%; branch 3 at q = (0, 1/7, 1/9), ×4, 23 cm⁻¹, 2.3 km/s, 4.8 ps, 1.7%; branch 3 at q = (1/3, 1/7, 0), ×4, 24 cm⁻¹, 2.5 km/s, 4.0 ps, 1.7%; branch 3 at q = (1/3, 0, −1/9), ×2, 25 cm⁻¹, 2.7 km/s, 6.1 ps, 1.5%; branch 2 at q = (0, 0, 1/9), ×2, 10 cm⁻¹, 1.4 km/s, 17 ps, 1.4%. The modes nearest Γ also stand for the longer waves that the mesh misses, so their shares, and those of the lowest frequencies, depend on the mesh. The four-phonon rates are sampled at random, so the lifetime and share of a mode that is scattered mostly that way can be far off.", "It would be 15% higher without four-phonon scattering, the same with one isotope of each element, and the same by relaxation times. Tunnelling between modes gives 50% of it, or 0.28 W/(m K), which is left out of the shares of the heat above. Our own correction for the longest sound waves, which phono3py's mesh samples poorly, gives 6% of the conductivity. In grains of 100 nm, whose walls scatter every phonon, it is 0.54 W/(m K), or 96% as much. That includes 0.28 W/(m K) of tunnelling, which was calculated again with the walls' scattering added to the modes' widths. Of the heat in those grains, tunnelling aside, half is carried below 32 cm⁻¹ and nine tenths below 292, and the lowest three branches carry 56%. With tunnelling, the conductivity within such a grain is 0.64 W/(m K) along a, 0.48 along b and 0.51 along c. Tunnelling isn't calculated again for the mean values without four-phonon scattering and with one isotope of each element, but is held at 0.28 W/(m K).", "By the fitted force constants, the lowest optical mode at Γ is 42 cm⁻¹, with 79% of its kinetic energy on Cs and 13% on Sb; and the lowest mode of the waves that double the cell, at the zone-boundary point q = (1, 0, 0), is 23 cm⁻¹, moving the atoms mostly along b, with 44% of its kinetic energy on Cs, 29% on Sb and 27% on F (11% on F4). Under 40 cm⁻¹ the fit can be off by tens of cm⁻¹, and can hide a weak instability. A mode can be low because its atoms are heavy, so these shares needn't show which atom is held most loosely.", "At 300 K its phonons are strongly damped. Heat then also shifts their frequencies, which is left out, and can change the value by a third or more.", "A separate calculation of its harmonic spectrum, by frozen waves, found no imaginary mode at its own wavevectors."]}, "run_times": {"this_property": ["Drawing of randomly displaced supercells: 3 s on 4 vCPUs (AMD EPYC).", "r²SCAN single point, 70 runs: from 8 s (60 atoms, 4 k-points) to 26 s (100 atoms, 6 k-points) on 16 vCPUs (AMD EPYC), summing to 15 min.", "r²SCAN single point, 4 runs (100 atoms, 1 k-point): 18 to 22 s each on 4 vCPUs (AMD EPYC), summing to 78 s.", "r²SCAN DFPT permittivity and Born charges with their ground state (20 atoms, 24 k-points, further k-points of its own for the field's response): 17 s on 16 vCPUs (AMD EPYC).", "phono3py and FourPhonon, phonon Boltzmann transport with three-phonon scattering and randomly sampled four-phonon processes, after a fit of force constants to given forces (20 atoms, 378 three-phonon q-points): 7.3 min on 16 vCPUs (AMD EPYC).", "Together these used 6.2 vCPU-hours."]}}